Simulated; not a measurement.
{"formula": "V7Co6", "space_group": "R-3m", "property": "relaxed structure and formation energy", "method": {"name": "r²SCAN", "program": "dft", "known_error": "On magnetic metals in our tests, it missed measured formation enthalpies by 0.08 eV per atom and volumes by 2% on average. Its competing phases and elements may have used any of our builds. Put on one zero, their energies agreed within 0.13 meV per atom in nine of ten, but about one magnetic run in fifty ended in another state."}, "notes": ["A learned potential took the relaxation's first steps, and DFT finished it. No distortion of lower symmetry was looked for, except any that an order of spins or orbitals brings, so the crystal may be unstable against one.", "The hull is built from a list of measured and predicted phases of these elements, in the same method. Most of those were relaxed by a learned potential and then loosely by DFT, which in a few left the potential's cell as it was.", "In our tests the cohesive energies of 22 transition metals missed by 0.4 eV per atom on average, and a compound carries its elements' errors in proportion.", "The states at the Fermi level are averaged over about 0.1 eV.", "A label such as V1 counts that element's sites, in the structure's order.", "The formation energy is relative to bcc V and ferromagnetic fcc Co (lower in r²SCAN than its usual form).", "Our list of phases has no other structure of this formula, so none was compared.", "r²SCAN puts the magnetic metals Cr, Fe and Co too low in energy beside many of their compounds, so one that has been made can seem unstable, most of all where that element is among its competing phases. In our tests, the formation energies of CoSb, Co₂P, Zr₂Co, HfCo₂, FeGe, FeSi and Cr₃Si lay about 0.1 to 0.2 eV per atom above measured ones, but those of Pt's alloys with Cr or Fe (CrPt₃, FePt, FePt₃ and Fe₃Pt) lay about as far below.", "r²SCAN can give a metal moments that are too large, or that the real one lacks, and can choose the wrong order."], "caution": "Some of these results are doubtful; see the notes after them.", "structure": {"cell": {"a": 4.689, "c": 24.018}, "sites": [["V", "3a", 0, 0, 0], ["V", "6c", 0, 0, 0.1652], ["V", "6c", 0, 0, 0.3518], ["V", "6c", 0, 0, 0.4536], ["Co", "18h", 0.163, 0.837, 0.7444]], "relaxed_in": "r²SCAN", "before_relaxation": {"source": "a calculated one from the Open Quantum Materials Database", "space_group": "R-3m", "cell": {"a": 4.697, "c": 24.02}, "sites": [["V", "3a", 0, 0, 0], ["V", "6c", 0, 0, 0.1662], ["V", "6c", 0, 0, 0.3507], ["V", "6c", 0, 0, 0.4536], ["Co", "18h", 0.1636, 0.8364, 0.7446]]}}, "values": {"formation_energy_eV_per_atom": -0.083, "energy_above_hull_meV_per_atom": 73, "cohesive_energy_eV_per_atom": 4.78, "band_gap_eV": 0.0, "states_at_fermi_level_per_eV_per_atom": 0.99, "unenhanced_sommerfeld_coefficient_mJ_per_K2_per_mol_of_atoms": 2.32, "density_g_per_cm3": 7.74, "volume_Å3_per_atom": 11.73, "magnetic_order": "antiferromagnetic", "kind_of_order_is_decided_in_this_method": true, "net_moment_μB_per_formula_unit": 0.0, "dimensions_of_bonding": 3, "is_polar": false, "nearest_neighbours_Å": {"V–V": 2.23, "Co–Co": 2.29, "V–Co": 2.32}, "neighbours": {"V1": "6 Co at 2.32 Å and 6 V at 2.74 Å [icosahedron]", "V2": "6 Co (3 at 2.51 and 3 at 2.54 Å) and 9 V (3 at 2.71, 3 at 2.91 and 3 at 2.94 Å)", "V3": "7 V (1 at 2.45, 3 at 2.74 and 3 at 2.85 Å) and 9 Co (3 at 2.66 and 6 at 2.74 Å)", "V4": "8 V (2 at 2.23 to 2.45 and 6 at 2.91 to 2.94 Å) and 6 Co at 2.56 Å", "Co": "4 Co (2 at 2.29 and 2 at 2.40 Å) and 8 V at 2.32 to 2.74 Å [icosahedron]"}, "lowest_mixture_of_other_formulas": [{"formula": "VCo", "space_group": "Pm-3m", "share_of_atoms": 0.846, "formation_energy_eV_per_atom": -0.155, "structure_is_from": "the Materials Project"}, {"formula": "V3Co", "space_group": "Pm-3n", "share_of_atoms": 0.154, "formation_energy_eV_per_atom": -0.16, "structure_is_from": "the Materials Project"}], "energy_above_that_mixture_meV_per_atom": 73}, "notes_on_the_results": {"notes": ["The relaxed crystal is itself among the listed phases, one built by analogy with a form of Ta₇Co₆.", "In its magnetic order, a distortion strains the crystal by up to 0.2% and shifts atoms by up to 0.02 Å, which is averaged out in the structure that is given."]}, "run_times": {"relaxation_and_ground_state": ["The learned potential PET-OMat, first guess at the structure, which DFT may not use (13 atoms): 8 s on 4 vCPUs (AMD EPYC).", "r²SCAN single point, 14 runs: from 14 s (13 atoms, 64 k-points, spin-polarised) to 3.0 min (26 atoms, 128 k-points, spin-polarised, light settings) on 4 vCPUs, summing to 10 min.", "r²SCAN single point, 4 runs (spin-polarised): from 12 s (26 atoms, 128 k-points, light settings) to 2.3 min (26 atoms, 392 k-points) on 16 vCPUs (AMD EPYC), summing to 3.1 min.", "r²SCAN single point (26 atoms, 128 k-points, spin-polarised, light settings): 4 s on one H100 GPU.", "r²SCAN relaxation (13 atoms, 256 k-points, spin-polarised, 6 steps): 60 s on 4 vCPUs (Intel Xeon 6975P-C).", "r²SCAN relaxation (26 atoms, 120 k-points, spin-polarised, 8 steps): 72 s on 16 vCPUs (AMD EPYC).", "r²SCAN single point with band energies (26 atoms, 392 k-points, bands at 236 k-points, spin-polarised): 3.5 min on 16 vCPUs (AMD EPYC).", "Together these used 2.8 vCPU-hours and 4 s of an H100."]}}